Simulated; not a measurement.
{"material": "amorphous Si₅₃C₃₀H₁₀N₇ at 2.502 g/cm³", "nominal_atomic_percent": {"C": 30.0, "H": 10.0, "N": 7.0, "Si": 53.0}, "how_its_cells_were_made": "Learned potentials (NEPs) cooled 6 melts of about 106 atoms (starting temperature 3300 to 3800 K) at 7.4 to 130 K/ps, at the stated density. Of several coolings of each, the amorphous one of lowest energy was annealed by the learned potential PET-MAD. The amorphous ones were 1 from NEP89 and 5 from the NEP fitted to PBEsol. VASP, in r²SCAN+rVV10 without spin, then relaxed each glass's atoms at 0 K. Springs hindered gas molecules from forming while it was hot. The density is an input. So fast a quench leaves far more dangling bonds than a real film has, and the composition may really crystallise or unmix.", "cell": "Number 5 of 6. One cell's values scatter about the glass's.", "atoms_in_the_cell": {"C": 32, "H": 11, "N": 7, "Si": 56}, "structure": {"method": "A learned potential's quench, last relaxed in r²SCAN+rVV10 by our DFT code.", "cubic_cell_side_angstrom": 11.11, "positions_angstrom": {"C": [[6.72, 9.41, 0.98], [8.92, 4.78, 2.35], [0.22, 2.11, 10.46], [10.91, 1.4, 4.26], [3.5, 9.86, 1.7], [10.37, 10.09, 6.78], [6.63, 2.85, 2.72], [7.12, 10.75, 9.26], [2.3, 7.46, 0.09], [5.24, 8.63, 3.79], [0.78, 3.94, 2.84], [2.57, 4.34, 0.56], [4.15, 9.66, 10.19], [10.66, 8.79, 6.1], [0.11, 6.96, 2.54], [10.99, 5.36, 0.25], [1.92, 1.6, 1.84], [3.68, 3.78, 3.66], [5.02, 1.94, 0.36], [0.13, 8.58, 4.74], [8.11, 2.31, 10.54], [7.54, 3.42, 11.09], [4.4, 0.82, 3.68], [9.64, 1.74, 1.94], [5.41, 0.83, 1.01], [6.02, 5.72, 3.37], [6.99, 10.83, 3.7], [8.37, 11.0, 4.32], [11.1, 5.88, 5.74], [7.09, 6.3, 0.94], [9.65, 5.6, 10.6], [8.31, 7.94, 3.37]], "H": [[7.52, 6.79, 8.39], [0.79, 4.04, 3.94], [8.19, 7.91, 4.47], [4.12, 10.38, 9.38], [4.47, 1.9, 10.54], [2.76, 1.13, 10.3], [8.7, 5.57, 4.71], [10.04, 9.86, 7.81], [3.25, 7.18, 2.43], [6.08, 2.22, 8.75], [3.56, 2.37, 7.92]], "N": [[10.7, 8.22, 11.1], [1.2, 10.41, 0.06], [1.91, 10.81, 3.96], [8.22, 8.34, 10.23], [10.09, 6.89, 8.44], [9.5, 10.87, 10.91], [10.33, 9.93, 2.25]], "Si": [[0.81, 6.8, 4.26], [3.34, 4.34, 9.87], [9.01, 1.92, 7.38], [9.81, 5.16, 8.78], [9.64, 4.75, 5.54], [5.48, 5.58, 1.53], [10.17, 8.44, 3.16], [3.49, 2.15, 4.72], [5.64, 3.98, 3.9], [6.82, 7.81, 0.03], [7.24, 1.39, 9.18], [6.89, 10.0, 7.62], [5.06, 10.2, 0.63], [2.69, 9.52, 6.85], [3.3, 6.06, 0.84], [10.72, 9.87, 0.53], [2.89, 7.16, 7.34], [9.76, 0.24, 3.19], [1.58, 1.02, 0.07], [7.74, 6.23, 2.76], [0.87, 11.11, 7.15], [6.02, 1.1, 2.77], [3.55, 8.58, 3.01], [0.24, 2.16, 2.64], [0.92, 4.07, 8.31], [6.91, 9.15, 2.82], [5.31, 10.44, 4.56], [4.82, 10.76, 6.77], [7.98, 10.02, 10.63], [5.05, 6.85, 4.47], [5.01, 8.02, 9.72], [8.67, 10.84, 6.11], [0.92, 3.99, 10.72], [5.08, 6.32, 6.7], [9.66, 1.51, 0.09], [4.53, 2.1, 6.81], [5.94, 4.02, 6.39], [0.11, 1.88, 8.49], [6.45, 7.7, 7.91], [2.93, 0.24, 2.69], [3.1, 6.75, 9.61], [9.61, 7.41, 10.05], [1.89, 9.24, 4.6], [2.62, 9.35, 0.16], [2.49, 3.41, 2.16], [10.52, 7.25, 6.85], [5.94, 3.38, 0.96], [8.32, 4.97, 0.56], [9.55, 2.46, 5.01], [10.71, 5.18, 2.14], [0.62, 7.04, 0.71], [8.5, 3.0, 2.88], [8.22, 4.17, 7.33], [1.39, 0.96, 5.04], [2.99, 5.46, 4.46], [1.66, 5.35, 6.46]]}}, "density": {"method": "It's an input.", "g_per_cm3": 2.5}, "pressure": {"method": "The static pressure at that density, in r²SCAN+rVV10 by our DFT code.", "known_error": "It was within 1.5 GPa of VASP's in 19 films. It depends on the quench, and isn't a prediction of a deposited film's stress.", "gpa": -0.6}, "thermal_conductivity": {"method": "Calculated by the harmonic theory of Allen and Feldman, in r²SCAN+rVV10 without spin, by our plane-wave PAW DFT code. That relaxed the cell's atoms again at its volume, to 0.003 eV/Å, and found its force constants by perturbation theory, at 500 eV and the k-point (¼, ¼, ¼). They were interpolated to 4×4×4 wavevectors. The long-ranged forces of the Born charges are left out in this cell, where the filled and empty levels at that k-point, which may be a defect's, lie within 0.5 eV, and the levels there are smeared by 0.05 eV. A mode's diffusivity sums its couplings to the others by the heat flux, and we gave that sum's delta function a Gaussian's standard deviation of 1.5 meV, which is four spacings of the lower half of the modes. The modes have Bose–Einstein statistics, and the structure is frozen at every temperature. Anharmonicity, the long free paths of sound waves, any electrons' heat and a film's interfaces are left out.", "known_error": "It failed its check, and can read far too low. For 17 films of silicon nitride, silicon and carbon at room temperature, it gave a median 0.7 of the measured value, and 0.4 to 1.0 for eight in ten. It told them apart no better than one constant does. Hydrogenated silicon came out at a third of the measured value, and a bulk diamond-like carbon at under a tenth. Three carbon films read 0.8 to 1.5 at room temperature, and 0.4 to 0.9 at 100 K.", "cautions": ["Some of these results are doubtful; see the notes after them."], "at_300_k_w_per_m_k": 0.907, "along_x_y_and_z_at_300_k_w_per_m_k": [0.928, 1.12, 0.674], "by_temperature_w_per_m_k": {"100 K": 0.429, "150 K": 0.63, "200 K": 0.762, "250 K": 0.848, "300 K": 0.907, "400 K": 0.978, "500 K": 1.02, "600 K": 1.04}, "notes_on_the_results": {"cautions": ["In this cell, halving or doubling the Gaussian changes the value at 100 K by 19%."]}}, "run_times": ["r²SCAN+rVV10 relaxation, perturbation theory and Allen–Feldman sums in our DFT code (106 atoms): 517 s on 16 vCPUs (AMD EPYC)."]}